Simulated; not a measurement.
{"formula": "LaIrPF", "space_group": "P4/nmm", "property": "Bader charges", "method": {"name": "r²SCAN, with Bader's analysis of the density", "program": "our DFT code", "known_error": "In our tests on over 100 crystals, our DFT code's and VASP's mean charges of an element differed by 0.01 e in the median, and by about 0.3 e at most, in perchlorates, where our DFT code's match a calculation with all the electrons."}, "notes": ["A Bader charge is not an oxidation state: in a salt it's usually smaller, and in an alloy it also counts how the atoms share the space.", "Our own script averages the atoms' charges, and gives any maximum of the density on a bond between two like atoms of a non-metal or metalloid to those atoms.", "Electrons between the atoms, as in an electride, count as an atom's unless the density has a maximum there.", "The values leave out spin–orbit coupling."], "caution": "The crystal's structure or ground state is in some doubt; see the notes after the results.", "values": {"mean_charges_e": {"La": 1.84, "Ir": -0.51, "P": -0.49, "F": -0.85}, "mean_basin_volumes_Å3": {"La": 19.5, "Ir": 17.5, "P": 18.0, "F": 12.9}}, "structure": {"origin_choice": 2, "cell": {"a": 3.949, "c": 8.708}, "sites": [["La", "2c", 0.25, 0.25, 0.3098], ["Ir", "2a", 0.75, 0.25, 0], ["P", "2c", 0.25, 0.25, 0.8458], ["F", "2b", 0.75, 0.25, 0.5]], "relaxed_in": "r²SCAN", "starting_structure": "a calculated one from the Alexandria database"}, "ground_state": {"method": "r²SCAN", "program": "our DFT code", "energy_above_hull_meV_per_atom": 32, "magnetic_order": "none"}, "notes_on_the_results": {"notes": ["The remaining notes are on the crystal's structure and ground state.", "The ground state's bands, in r²SCAN, touch or overlap only slightly, and that functional can close a real gap."]}, "run_times": {"this_property": ["Our DFT code, r²SCAN single point with Bader charges (8 atoms, 648 k-points): 26 s on 4 vCPUs (Intel Xeon)."]}}